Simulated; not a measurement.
{"formula": "NaAc3Mn2O9", "space_group": "P-3m1", "property": "magnetic ordering temperature, exchange couplings and magnons", "method": {"name": "r²SCAN+U (U = 1.7 eV on Mn) fit to collinear orders' energies, with a classical Monte Carlo", "program": "The DFT code and UppASD 6.0.2", "known_error": "On oxides and fluorides with a U it was mostly too low, and came within a quarter of the measured ordering temperature for 7 of 9 in our first test but only 1 of 11 in a second, where it gave 0.1 to 2 times the measured one, and it was far too high for a ferromagnetic iodide."}, "notes": ["The couplings are from the energies of collinear orders, with the relaxed crystal held. 13 runs were made, in cells of up to 30 atoms. The k-meshes have 24 to 64 points.", "The magnons are from linear spin-wave theory without anisotropy.", "The Curie–Weiss temperature is much rougher than an ordering temperature, and can have the wrong sign where couplings compete.", "A coupling's neighbours are the number of such pairs that an atom of its first site has, on average.", "With the same couplings, quantum spins S would have mean-field and Curie–Weiss temperatures (S + 1)/S times as large as these classical ones.", "With a U the couplings and magnons may still be too strong. Classical spins order too low, which can hide that in the temperature.", "The values leave out spin–orbit coupling.", "The remaining notes are on the crystal's structure and ground state.", "In our tests on oxides, the gap in r²SCAN with a U missed measured ones by 0.5 eV on average, and was about as often too wide as too narrow.", "r²SCAN+U can choose the wrong magnetic order, or give one to a crystal that really has none."], "values": {"neel_temperature_K": 31, "mean_field_temperature_K": 59, "curie_weiss_temperature_K": -95, "model_keeps_the_order": true, "magnon_bandwidth_meV": 9.9, "fastest_magnon_speed_km_per_s": 5.2, "slowest_magnon_speed_km_per_s": 2.5, "mean_spins_with_what_they_induce_μB": {"Mn": 3.0}, "chief_couplings": [{"pair": "Mn–Mn", "distance_Å": 3.95, "neighbours": 3, "spins": "opposed", "J_meV": -5.58}, {"pair": "Mn–Mn", "distance_Å": 5.59, "neighbours": 6, "spins": "parallel", "J_meV": -0.79}, {"pair": "Mn–Mn", "distance_Å": 5.62, "neighbours": 3, "spins": "opposed", "J_meV": -1.03}, {"pair": "Mn–Mn", "distance_Å": 6.88, "neighbours": 2, "spins": "parallel", "J_meV": 0.05}, {"pair": "Mn–Mn", "distance_Å": 7.93, "neighbours": 3, "spins": "opposed", "J_meV": -0.03}]}, "structure": {"cell": {"a": 5.587, "c": 6.879}, "sites": [["Na", "1a", 0, 0, 0], ["Mn", "2d", "1/3", "2/3", 0.3348], ["Ac", "1b", 0, 0, 0.5], ["Ac", "2d", "1/3", "2/3", 0.8377], ["O", "3f", 0.5, 0, 0.5], ["O", "6i", 0.1782, 0.8218, 0.1838]], "relaxed_in": "r²SCAN+U (U = 1.7 eV on Mn)", "starting_structure": "a calculated one from the Alexandria database"}, "ground_state": {"method": "r²SCAN+U", "program": "dft", "energy_above_hull_meV_per_atom": 0, "magnetic_order": "antiferromagnetic"}, "notes_on_the_results": {"notes": ["They are fitted to E = −Σ J e·e over pairs of unit vectors, so a positive J favours parallel spins. There are 6 couplings, out to 7.9 Å, which take in those of longer bonds. Of the couplings, 1 is too small to tell from none, and taken as none. The fit misses the energies by 0.05 meV per spin, where those energies span 20 meV per spin.", "All of one atom's couplings add up to: Mn +15.3 meV. In such a sum each counts as positive where it favours this order. In the model, parallel spins lie 20 meV per spin above this order, with the structure held.", "In the model this order is stable against every small turn, so no spiral, canting or other order lies lower."]}, "run_times": {"this_property": ["r²SCAN+U single point, 6 runs (spin-polarised): from 52 s (15 atoms, 4×4×4 k-mesh) to 3.2 min (30 atoms, 36 k-points) on 4 vCPUs (Intel Xeon), summing to 11 min.", "r²SCAN+U single point, 7 runs (30 atoms, spin-polarised): from 33 s to 84 s (both of those: 24 k-points) on 16 vCPUs (Intel Xeon), summing to 6.0 min.", "UppASD, classical Heisenberg Monte Carlo temperature scan with the model's ground state and spin waves (2 spins and 17 couplings per cell, supercells of some thousands of spins): 16 s on 16 vCPUs (Intel Xeon).", "Together these used 2.4 vCPU-hours."]}}